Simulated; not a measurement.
{"formula": "NiF2", "space_group": "P4_2/mnm", "property": "sound speeds, the Debye temperature, and rough estimates of the thermal conductivity", "method": {"name": "Christoffel's equation for sound, starting from the crystal as relaxed in OFR2", "program": "VASP 6.6.1", "in_general": "The elastic constants, from strained cells in the ground state's own method, give the speeds and the Debye temperature. Cahill's model gives the conductivity of a glass, and Slack's formula a rough one for the crystal, with no scattering calculated and the anharmonicity guessed from Poisson's ratio. In our test on 51 measured crystals, with r²SCAN's elastic constants, Slack's was typically off by a factor of 2.6, either way. The ground state's own program gives the stresses. Our own scripts fit the elastic constants to them, and apply the published formulas."}, "structure": {"cell": {"a": 4.628, "c": 3.058}, "sites": [["Ni", "2a", 0, 0, 0], ["F", "4f", 0.3031, 0.3031, 0]], "relaxed_in": "OFR2", "starting_structure": "a measured one from the Crystallography Open Database"}, "values": {"longitudinal_sound_speed_of_a_polycrystal_in_km/s": null, "shear_sound_speed_of_a_polycrystal_in_km/s": null, "Debye_mean_of_the_sound_speeds_in_km/s": null, "highest_sound_speed_in_any_direction_in_km/s": null, "lowest_sound_speed_in_any_direction_in_km/s": null, "acoustic_impedance_of_a_polycrystal_in_MRayl": null, "Debye_temperature_from_the_elastic_constants_in_K": null, "least_lattice_thermal_conductivity_at_300_K_by_Cahill's_model_in_W/(m_K)": null, "lattice_thermal_conductivity_at_300_K_by_Slack's_formula_in_W/(m_K)": null}, "notes_on_the_results": {"notes": ["Sound, from the elastic constants by VASP's OFR2: not settled. A strained cell lies 0.5 meV per atom higher than it would if its stress were linear in the strain, so the stresses give no reliable elastic constants. That can happen where a strain lets an open shell's orbitals or spins settle into another state, or where the crystal is near an instability."]}, "run_times": {"this_calculation": ["The learned potential PET-OMat, finite-difference Hessian to precondition DFT's relaxation, 5 runs (6 atoms): 10 s each on 4 vCPUs (AMD EPYC), summing to 50 s.", "VASP, OFR2 relaxation in a fixed cell for the elastic constants, 5 runs (6 atoms, 300 k-points, spin-polarised): from 88 s (2 steps) to 5.0 min (3 steps) on 16 vCPUs, summing to 15 min.", "Together these used 4.1 vCPU-hours."]}}